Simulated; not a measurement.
{"formula": "KZrF5·H2O", "space_group": "P2_1/c", "property": "relaxed structure and formation energy", "method": {"name": "r²SCAN", "program": "dft", "known_error": "On oxides and halides in our tests, it missed measured formation enthalpies by 0.07 eV per atom and volumes by 1% on average. Its competing phases and elements may have used any of our builds. Put on one zero, their energies agreed within 0.13 meV per atom in nine of ten, but about one magnetic run in fifty ended in another state."}, "notes": ["The hull is built from a list of measured and predicted phases of these elements, in the same method. Most of those were relaxed by a learned potential and then loosely by DFT, which in a few left the potential's cell as it was.", "In our tests the cohesive energies of 22 transition metals missed by 0.4 eV per atom on average, and a compound carries its elements' errors in proportion.", "The formation energy leaves out zero-point energy, which matters with so much hydrogen.", "A label such as K1 counts that element's sites, in the structure's order.", "Our list of phases has no other structure of this formula, so none was compared.", "The gap of a halide in r²SCAN is typically 25 to 35% too narrow, by our tests."], "structure": {"cell": {"a": 7.614, "b": 12.061, "c": 11.029, "beta": 99.04}, "sites": [["K", "4e", 0.2031, 0.0389, 0.1453], ["K", "4e", 0.2953, 0.0237, 0.6199], ["Zr", "4e", 0.023, 0.2344, 0.3768], ["Zr", "4e", 0.4697, 0.243, 0.3906], ["O", "4e", 0.1278, 0.6558, 0.7765], ["O", "4e", 0.3806, 0.6419, 0.4617], ["H", "4e", 0.0828, 0.6504, 0.8553], ["H", "4e", 0.2566, 0.6602, 0.7941], ["H", "4e", 0.2516, 0.6444, 0.454], ["H", "4e", 0.4133, 0.6449, 0.3793], ["F", "4e", 0.011, 0.1366, 0.5242], ["F", "4e", 0.0372, 0.6302, 0.5266], ["F", "4e", 0.0633, 0.6164, 0.2461], ["F", "4e", 0.21, 0.2027, 0.7715], ["F", "4e", 0.249, 0.1232, 0.3829], ["F", "4e", 0.253, 0.7209, 0.1142], ["F", "4e", 0.2806, 0.2025, 0.9961], ["F", "4e", 0.4477, 0.6306, 0.9782], ["F", "4e", 0.4685, 0.6241, 0.7064], ["F", "4e", 0.4888, 0.1423, 0.2457]], "relaxed_in": "r²SCAN", "before_relaxation": {"source": "a measured one from the Crystallography Open Database", "space_group": "P2_1/c", "cell": {"a": 7.628, "b": 12.081, "c": 11.1, "beta": 99.62}, "sites": [["K", "4e", 0.2041, 0.0394, 0.1458], ["K", "4e", 0.2946, 0.0258, 0.6203], ["Zr", "4e", 0.0229, 0.2357, 0.376], ["Zr", "4e", 0.4715, 0.2442, 0.3924], ["O", "4e", 0.1279, 0.6566, 0.7786], ["O", "4e", 0.3789, 0.6432, 0.458], ["H", "4e", 0.071, 0.64, 0.825], ["H", "4e", 0.217, 0.657, 0.807], ["H", "4e", 0.282, 0.646, 0.445], ["H", "4e", 0.407, 0.636, 0.393], ["F", "4e", 0.0122, 0.1393, 0.5223], ["F", "4e", 0.0297, 0.6274, 0.5317], ["F", "4e", 0.0643, 0.618, 0.2457], ["F", "4e", 0.2081, 0.2024, 0.7736], ["F", "4e", 0.2494, 0.1254, 0.3841], ["F", "4e", 0.2522, 0.725, 0.1142], ["F", "4e", 0.2847, 0.2022, 0.9961], ["F", "4e", 0.4438, 0.6315, 0.9785], ["F", "4e", 0.4744, 0.6213, 0.6996], ["F", "4e", 0.4882, 0.145, 0.2496]]}}, "values": {"formation_energy_eV_per_atom": -3.003, "energy_above_hull_meV_per_atom": 1, "cohesive_energy_eV_per_atom": 4.85, "band_gap_eV": 6.78, "gap_is_direct": false, "least_direct_gap_eV": 6.8, "density_g_per_cm3": 3.23, "volume_Å3_per_atom": 12.5, "magnetic_order": "none", "dimensions_of_bonding": 3, "is_polar": false, "nearest_neighbours_Å": {"O–H": 0.97, "H–F": 1.61, "Zr–F": 2.0, "K–F": 2.6}, "neighbours": {"K1": "7 F at 2.60 to 2.82 Å and 1 O at 2.86 Å [1 more O at 3.40 Å]", "K2": "10 F at 2.63 to 3.25 Å [1 more F at 3.57 Å]", "Zr1 and Zr2": "7 F at 2.00 to 2.31 Å and 1 O at 2.30 to 2.31 Å", "O1": "2 H at 0.97 and 0.98 Å (108° apart), 1 Zr at 2.31 Å and 1 K at 2.86 Å", "O2": "2 H at 0.97 and 0.98 Å (109° apart) and 1 Zr at 2.30 Å", "H1 and H4": "1 O at 0.98 Å, facing 1 F at 1.61 to 1.67 Å (O–H···F 168 to 174°)", "H2": "1 O at 0.97 Å, facing 1 F at 2.05 Å (O–H···F 138°)", "H3": "1 O at 0.97 Å, facing 1 F at 1.94 Å (O–H···F 150°)", "F1": "1 H at 1.61 Å (bonded to another atom), 1 Zr at 2.02 Å and 2 K at 2.63 and 3.25 Å", "F2": "1 H at 1.94 Å (bonded to another atom), 1 Zr at 2.04 Å and 2 K at 2.64 and 2.66 Å", "F3, F8 and F9": "1 Zr at 2.00 to 2.02 Å and 2 K at 2.68 to 2.95 Å", "F4 and F7": "2 Zr at 2.09 to 2.31 Å (100° apart) and 1 K at 2.69 to 2.87 Å", "F5": "2 Zr at 2.17 and 2.21 Å (101° apart) and 2 K at 2.78 and 2.85 Å", "F6": "2 Zr at 2.13 and 2.14 Å (168° apart) and 1 K at 2.97 Å", "F10": "1 H at 1.67 Å (bonded to another atom), 1 Zr at 2.03 Å and 2 K at 2.60 and 2.85 Å"}, "shortest_distances_of_other_pairs_Å": {"Zr–Zr": 3.38, "K–Zr": 3.69}, "lowest_mixture_of_other_formulas": [{"formula": "KZrF5", "space_group": "P-1", "share_of_atoms": 0.7, "formation_energy_eV_per_atom": -3.844, "structure_is_from": "the Materials Project"}, {"formula": "H2O", "space_group": "Cmc2_1", "share_of_atoms": 0.3, "formation_energy_eV_per_atom": -1.045, "structure_is_from": "the Materials Project"}], "energy_above_that_mixture_meV_per_atom": 1}, "measured": ["Measured at an unlisted temperature: a = 7.628 Å, b = 12.081 Å, c = 11.100 Å and β = 99.62° (Neumann and Saalfeld, Zeitschrift für Kristallographie 175, 177, 1986; COD 8104377). The relaxed volume is 0.8% smaller. In the measured cell, the relaxed fractional coordinates put every atom but H within 0.10 Å of its measured place, and every H within 0.36 Å. A measured place of H is often rough, above all where it was found with X-rays, which hardly see H and put it too near the atom that it is bonded to."], "notes_on_the_results": {"notes": ["DFT reaches this structure both by itself and after a learned potential has taken the relaxation's first steps. No distortion of lower symmetry was looked for, except any that an order of spins or orbitals brings, so the crystal may be unstable against one.", "Through its 1 O and 7 F, each Zr shares a face with 1 Zr, and a corner with 1 Zr. That count leaves out K.", "The formation energy is relative to bcc K, ω-Zr (lower in r²SCAN than its usual form), O₂ molecules, H₂ molecules and F₂ molecules.", "The relaxed crystal is itself among the listed phases, one from the Materials Project, and the Materials Project or the COD lists a sample in its space group.", "No moments survive from a start with parallel spins.", "The band gap is indirect, from the zone-boundary point k = (0.5, 0, 0) to Γ. The least direct gap lies at a point near k = (0.1, 0, 0.37). Here k is in the reciprocal axes of the conventional cell."]}, "run_times": {"relaxation_and_ground_state": ["The learned potential PET-MAD, first guess at the structure, which DFT may not use (80 atoms): 23 s on 4 vCPUs (Intel Xeon).", "r²SCAN single point, 3 runs (80 atoms): from 20 s (12 k-points, spin-polarised) to 30 s (45 k-points) on 16 vCPUs (AMD EPYC), summing to 71 s.", "r²SCAN relaxation, 2 runs (80 atoms): 25 s (12 k-points, 6 steps) and 30 s (8 k-points, 8 steps) on 16 vCPUs (AMD EPYC).", "r²SCAN single point with band energies, 2 runs (80 atoms, 12 k-points): 27 s (bands at 31 k-points) and 38 s (bands at 53 k-points) on 16 vCPUs (AMD EPYC).", "Together these used 52 vCPU-minutes."]}}